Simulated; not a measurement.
{"formula": "GeSi2As3", "space_group": "C2/m", "property": "electric field gradients and quadrupole couplings", "method": {"name": "r²SCAN+rVV10", "program": "dft", "known_error": "In our tests on 74 crystals, 83 quadrupole couplings of various elements lay typically 10% from the measured ones, and within 25% four times in five, though small ones can be far off."}, "notes": ["The gradients are for atoms at rest. Vzz is the tensor's principal value of largest size. A coupling is the size of eQVzz/h, for the isotope's tabulated quadrupole moment Q (Stone, IAEA, INDC(NDS)-0833, 2021). A site's number counts its element's sites in the structure's order."], "caution": "The crystal's structure or ground state is in some doubt; see the notes after the results.", "values": {"sites": {"Ge": {"Vzz_1e21_V_per_m2": -5.71, "asymmetry": 0.25, "isotope": "73Ge", "quadrupole_coupling_size_MHz": 27.1, "highest_NQR_line_MHz": 4.49}, "Si1": {"Vzz_1e21_V_per_m2": -1.33, "asymmetry": 0.02}, "Si2": {"Vzz_1e21_V_per_m2": -2.47, "asymmetry": 0.23}, "As1": {"Vzz_1e21_V_per_m2": -8.44, "asymmetry": 0.15, "Vzz_axis": "at 57° to its shortest bond (to Si)", "isotope": "75As", "quadrupole_coupling_size_MHz": 63.5, "highest_NQR_line_MHz": 31.9}, "As2": {"Vzz_1e21_V_per_m2": -9.22, "asymmetry": 0.14, "Vzz_axis": "at 54° to its shortest bond (to Si)", "isotope": "75As", "quadrupole_coupling_size_MHz": 69.3, "highest_NQR_line_MHz": 34.8}, "As3": {"Vzz_1e21_V_per_m2": -9.46, "asymmetry": 0.07, "Vzz_axis": "along a", "isotope": "75As", "quadrupole_coupling_size_MHz": 71.1, "highest_NQR_line_MHz": 35.6}}}, "structure": {"cell": {"a": 16.259, "b": 3.701, "c": 9.627, "beta": 106.33}, "sites": [["Ge", "4i", 0.2391, 0, 0.296], ["Si", "4i", 0.1294, 0, 0.4166], ["Si", "4i", 0.4334, 0, 0.9124], ["As", "4i", 0.1498, 0, 0.0443], ["As", "4i", 0.1599, 0, 0.6723], ["As", "4i", 0.4617, 0, 0.6795]], "relaxed_in": "r²SCAN+rVV10", "starting_structure": "a calculated one from the Open Quantum Materials Database"}, "ground_state": {"method": "r²SCAN+rVV10", "program": "dft", "energy_above_hull_meV_per_atom": 8, "magnetic_order": "none"}, "notes_on_the_results": {"notes": ["By Löwdin's projections, As1's p orbital along the axis of Vzz holds 1.31 electrons, and the two across it 1.07 each on average; As2's p orbital along the axis of Vzz holds 1.29 electrons, and the two across it 1.04 each on average; As3's p orbital along the axis of Vzz holds 1.34 electrons, and the two across it 1.08 each on average. These counts move charge from anions to cations, so they compare only between sites with like neighbours, and to about 0.03 electron. In our tests such counts followed large changes of a gradient, but not always those of about 10%.", "The remaining notes are on the crystal's structure and ground state.", "The crystal lies 8 meV per atom above another structure of this formula, one from OQMD in space group C2/m too but with its atoms arranged differently.", "At its size, the gap in r²SCAN+rVV10 is typically 20 to 40% too narrow, by our tests, and can be under half the real one."]}, "run_times": {"this_property": ["r²SCAN+rVV10 single point with electric field gradients (12 atoms, 144 k-points): 16 s on 16 vCPUs (AMD EPYC).", "r²SCAN+rVV10 single point (12 atoms, 144 k-points): 13 s on 16 vCPUs (AMD EPYC).", "Together these used 7.7 vCPU-minutes."]}}